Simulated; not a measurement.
{"formula": "CaIrSn2", "space_group": "Cmcm", "property": "phonon-limited electrical resistivity", "method": {"name": "Harmonic phonons and their coupling to the electrons by linear response in r²SCAN, without spin–orbit coupling, and then the Boltzmann equation, whose result our own script scales to the converged plasma energy", "program": "dft", "known_error": "In our tests it gave 0.35 to 1.6 times the measured resistivities of 37 compounds, and typically 0.85 times."}, "notes": ["The mesh of phonons stands for a supercell 13 Å wide. The electrons' smearing of 0.4 eV, with which the phonons were calculated, can hide a weak charge-density wave. For the sums over the Fermi surface, the phonons and their coupling were interpolated onto a much denser mesh.", "The resistivity that is given without an axis is the inverse of the conductivity's mean over directions, the mean free path is a mean too, and the plasma energy a root mean square.", "Spin–orbit coupling is left out, which may matter with Ir.", "In our tests on 20 superconductors, λ in r²SCAN was typically 1.5 times the value inferred from experiment."], "caution": "Some of these results are doubtful; see the notes after them.", "structure": {"cell": {"a": 4.328, "b": 10.851, "c": 7.579}, "sites": [["Ca", "4c", 0, 0.0676, 0.25], ["Ir", "4c", 0, 0.7884, 0.25], ["Sn", "8f", 0, 0.3549, 0.0469]], "relaxed_in": "r²SCAN", "starting_structure": "a calculated one from the Materials Project"}, "values": {"resistivity_300K_microohm_cm": 21, "resistivity_by_axis_300K_microohm_cm": {"a": 16, "b": 35, "c": 21}, "resistivity_rise_300K_percent_per_K": 0.35, "resistivity_77K_microohm_cm": 3.9, "resistivity_of_8nm_wire_along_best_of_three_axes_300K_microohm_cm": 31, "current_weighted_mean_free_path_300K_nm": 10, "drude_lifetime_300K_fs": 14, "electronic_thermal_conductivity_by_wiedemann_franz_300K_W_per_m_K": 34, "plasma_energy_eV": 4.0, "plasma_energy_by_axis_eV": {"a": 4.7, "b": 3.3, "c": 4.0}, "root_mean_square_fermi_speed_1e6_m_per_s": 0.63, "states_of_both_spins_at_fermi_level_per_eV_per_atom": 0.34, "electron_phonon_coupling_lambda": 0.31, "transport_electron_phonon_coupling": 0.3, "phonon_energy_below_which_half_of_the_transport_coupling_lies_meV": 13, "phonon_energy_below_which_half_of_the_resistivity_at_77K_lies_meV": 12}, "ground_state": {"method": "r²SCAN", "program": "dft", "energy_above_hull_meV_per_atom": 0, "magnetic_order": "none"}, "notes_on_the_results": {"notes": ["In μΩ cm, the resistivity is 1207 times the transport coupling, λ_tr, over the square of the plasma energy in eV, times 0.97 for how fully 300 K excites the phonons, and times 0.97 for the rest: the current favours the states that scatter least, and the bands change within kT of the Fermi level. The rise with temperature and the value at 77 K are by Ziman's formula, which at 77 K lay 10 to 80% above the full Boltzmann equation in our tests.", "The wire is a square one along a, the best of three directions at right angles, whose walls scatter every electron diffusely. Wires in other directions may differ: in our two tests on cubic metals, they gave up to 7% more in NiAl, and about twice as much in ReO₃.", "The mean free path isn't scaled to the converged plasma energy, and its convergence with the mesh for the Fermi surface wasn't checked. With an eighth of the points on the mesh for the Fermi surface, the resistivity comes out within 1%, and the wire's differs by under 1%. The full mesh's density of states is within 3% of the converged one. The phonons' own mesh wasn't refined. At q = (0, 0, 0.5), q = (0, 1, 0.5) and q = (0.5, 0.5, 0) in the reciprocal axes of the cell that is given, where a distortion would double the primitive cell, the phonons are merely interpolated, so an instability there could be missed."]}, "run_times": {"this_property": ["r²SCAN single point, 2 runs (8 atoms): 7 s (72 k-points) and 20 s (540 k-points) on 4 vCPUs (AMD EPYC).", "r²SCAN relaxation (8 atoms, 240 k-points, 5 steps): 12 s on 16 vCPUs (AMD EPYC).", "r²SCAN DFPT electron–phonon coupling with its ground state, Boltzmann resistivity and Eliashberg equations (8 atoms, 324 k-points, 12-point q-mesh, 2,592-point fine k- and q-mesh): 34 min on 60 vCPUs (Intel Xeon).", "Together these used 34 vCPU-hours."]}}